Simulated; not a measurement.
{"material": "AlN with Er on 25% of the cation sites, stress-free", "series": ["AlN with 12 X on cation sites, in a cell of 48 formula units, stress-free: the element X changes", "AlN with n Er on cation sites, in a cell of 48 formula units, stress-free: the number n changes"], "method": "Plane-wave PAW DFT in our DFT code, with static nuclei, in a neutral periodic cell of 48 formula units, Al36Er12N48. Structures were searched with the learned potential PET-MAD, which also proposed the steps, and relaxed on r²SCAN+rVV10's forces at the k-point (¼, ¼, ¼). Values in r²SCAN, PBEsol and LDA are each relaxed again in that functional, on its own lattice, and HSE06's are single points on the r²SCAN+rVV10 structures. Energies, gaps and charges are taken on four k-points that include Γ, after a search for lower electronic states, which also tries spin in the main method, and in the others if the gap is narrow. A gap is between the last filled and the first empty level there, a defect's included. The smooth cutoff is centred at 570 eV, or 510 eV in HSE06. The cell's size and c/a are free, and it keeps its hexagonal shape. The cations are in one fixed quasi-random arrangement. The 4f shell of Er is held in the core. Coordinations are Hoppe's effective ones, with their weighted bond lengths. The dopants' and vacancies' sites aren't searched again in the reversed state, so it can differ in energy. Uniform reversal is a climbing elastic band on which the columns of atoms along c are held in step. The atoms are otherwise free. A barrier is its top over the starting state. That top wasn't tested for a second unstable direction, so a lower way may lie beside it. The polarisation is half the charge that a reversal moves along c, by Berry phases. Those phases, and the images' and the reversed state's energies, are at (¼, ¼, ¼). The steepest slope is the field along c at which the band's own path would run downhill throughout. Nothing is relaxed in a field, so it only estimates the intrinsic coercive field. Real films switch by nuclei and moving walls, at lower fields. The free path holds no atoms, and its barrier depends on the cell's size. It was searched with PET-MAD, on which its way between the saddles rests. The other methods have only the saddle that is highest in the main one.", "known_errors": ["The checks against measurements give mean differences, for r²SCAN+rVV10 unless another method is named. Our marks were set beforehand. A value's is in brackets, and changes between compositions or stresses have to be within 50% of their size, with 80% going the right way.", "The polarisation, against the remanent one of AlScN, AlBN, AlYN, AlGdN, GaScN and ZnMgO films: 7% off on 15 values (mark 10%); the changes are 37% off; 6 of 6 go the right way. This met our marks.", "The steepest slope of a uniform reversal's energy against its polarisation, in stress-free cells, against alloy films' coercive fields: 4.0 times as large on 9 values (mark 50%). This missed our marks. In clamped AlScN it's 6 times. Films switch by nuclei and moving walls.", "That slope's relative changes, against those of coercive fields: the changes are 39% off; 12 of 14 go the right way. This met our marks.", "Barriers have no measured values. Other dopants weren't checked, nor the effects of vacancies.", "VASP's r²SCAN+rVV10 differs by 1% on 6 barriers (of 228 meV per formula unit on average).", "In undoped crystals, on 24 barriers (of 409 meV per formula unit on average), the differences from the RPA are 3% for r²SCAN+rVV10, 4% for r²SCAN, 8% for PBEsol, 4% for LDA and 2% for HSE06.", "The free path is searched twice, the second time harder, and the lower sound one is kept. ", "Our DFT code warns that the Berry phases' mesh is coarse, but 2×2×4 k-points changed 7 polarisations by 0.2% at most.", "Another quasi-random arrangement of the dopants changed 12 uniform barriers by 4% on average, and 19 meV per formula unit at most."], "starting_state": {"r²SCAN+rVV10": {"a_A": 3.274, "c_A": 5.107, "c_over_a": 1.56, "mean_u": 0.3896, "least_and_most_buckling_of_a_column_A": [0.21, 0.71], "volume_per_cation_site_A3": 23.7, "by_element": {"Al": {"coordination": 4.0, "bond_A": 1.912, "bader_charge_e": 2.49}, "Er": {"coordination": 4.0, "bond_A": 2.204, "bader_charge_e": 1.9}, "N": {"coordination": 3.6, "bond_A": 1.942, "bader_charge_e": -2.34}}}, "gap_eV": {"r²SCAN+rVV10": 3.53, "HSE06": 4.27}}, "uniform_reversal": {"by the layered hexagonal structure": {"motion": "Each buckled layer flattens, and buckles the other way.", "barrier_meV_per_formula_unit": {"r²SCAN+rVV10": 225.9, "r²SCAN": 234.7, "PBEsol": 182.8, "LDA": 182.4, "HSE06": 225.4}, "polarisation_uC_per_cm2": {"r²SCAN+rVV10": 113.7, "r²SCAN": 113.7, "PBEsol": 112.6, "LDA": 114.2}, "steepest_slope_as_a_field_there_and_back_MV_per_cm": {"r²SCAN+rVV10": [26.6, 24.1], "r²SCAN": [27.4, 25.4], "PBEsol": [21.7, 20.0], "LDA": [22.2, 20.5]}, "reversed_state's_energy_meV_per_formula_unit": {"r²SCAN+rVV10": 9.6, "r²SCAN": 9.6, "PBEsol": 8.7, "LDA": 8.9}, "r²SCAN+rVV10": {"anions'_mean_travel_against_the_cations_A": 1.124, "effective_charge_of_an_anion_over_that_travel_e": -2.99, "images": {"charge_switched_uC_per_cm2": [0.0, 6.8, 15.8, 28.6, 48.1, 76.4, 112.2, 147.9, 176.6, 196.6, 210.3, 220.2, 227.4], "energy_meV_per_formula_unit": [0.0, 11.2, 43.4, 93.4, 153.4, 205.4, 225.3, 206.6, 158.6, 101.5, 53.4, 20.8, 9.6], "largest_force_left_eV_per_A": 0.08}}, "top": {"r²SCAN+rVV10": {"a_A": 3.446, "c_A": 4.445, "c_over_a": 1.29, "mean_u": 0.4985, "least_and_most_buckling_of_a_column_A": [-0.01, 0.02], "volume_per_cation_site_A3": 22.85, "by_element": {"Al": {"coordination": 4.2, "bond_A": 1.962, "bader_charge_e": 2.5}, "Er": {"coordination": 4.8, "bond_A": 2.22, "bader_charge_e": 1.89}, "N": {"coordination": 4.0, "bond_A": 2.001, "bader_charge_e": -2.35}}}, "gap_eV": {"r²SCAN+rVV10": 2.08, "HSE06": 2.79}}}}, "lowest_free_path_found": {"search": "PET-MAD relaxed 10 paths, towards 1 reversed state. The one that was kept, by its r²SCAN+rVV10 top, began as the route by the layered hexagonal structure, taken by single columns. It has 18 high summits in PET-MAD, of which r²SCAN+rVV10 refined 2.", "barrier_meV_per_formula_unit": {"r²SCAN+rVV10": 66.9, "r²SCAN": 61.8, "PBEsol": 66.5, "LDA": 70.8, "HSE06": 58.9}, "r²SCAN+rVV10": {"barrier_eV_per_cell": 3.21, "barrier_over_the_lowest_uniform_one": 0.3, "columns_at_the_top": {"under a fifth of the way": 7, "on their way": 1, "over four fifths of the way": 16}}, "top": {"r²SCAN+rVV10": {"a_A": 3.281, "c_A": 5.201, "c_over_a": 1.585, "mean_u": 0.54, "least_and_most_buckling_of_a_column_A": [-0.74, 0.71], "volume_per_cation_site_A3": 24.24, "by_element": {"Al": {"coordination": 3.9, "bond_A": 1.902, "bader_charge_e": 2.49}, "Er": {"coordination": 4.1, "bond_A": 2.215, "bader_charge_e": 1.92}, "N": {"coordination": 3.5, "bond_A": 1.932, "bader_charge_e": -2.35}}}, "gap_eV": {"r²SCAN+rVV10": 3.12, "HSE06": 3.81}}}, "changes": {"from": "AlN, stress-free", "the barrier to uniform reversal by the layered hexagonal structure, in meV per formula unit": {"r²SCAN+rVV10": -0.3, "r²SCAN": -0.1, "PBEsol": -11.7, "LDA": -11.7, "HSE06": 1.8, "methods_agree_on_the_sign": "too close to tell"}, "the barrier on the lowest free path found, in meV per formula unit": {"r²SCAN+rVV10": -28.1, "r²SCAN": -29.6, "PBEsol": -26.0, "LDA": -25.2, "HSE06": -33.1, "methods_agree_on_the_sign": "yes"}, "the polarisation that reverses by the layered hexagonal structure, in μC/cm²": {"r²SCAN+rVV10": -21.3, "r²SCAN": -21.0, "PBEsol": -21.2, "LDA": -21.8, "methods_agree_on_the_sign": "yes"}}, "r²SCAN+rVV10_structure_at_the_top_by_the_layered_hexagonal_structure": {"cell_A": [[10.337, 0.0, 0.0], [0.0, 11.936, 0.0], [0.0, 0.0, 8.89]], "fractional_positions": {"Al": "0.9937 0.0068 0.9704; 0.1474 0.2539 0.9834; 0.9936 0.1619 0.2279; 0.1586 0.4156 0.2092; 0.9941 0.0045 0.4753; 0.1476 0.2548 0.4616; 0.9914 0.1682 0.7172; 0.1489 0.4146 0.7349; 0.9949 0.5015 0.9624; 0.9995 0.6702 0.2387; 0.1512 0.9217 0.2321; 0.9960 0.5005 0.4822; 0.1537 0.7561 0.4743; 0.9905 0.6663 0.7080; 0.1524 0.9199 0.7152; 0.3228 0.1783 0.2260; 0.5056 0.4117 0.2265; 0.5095 0.2477 0.4663; 0.3331 0.4912 0.9749; 0.5095 0.7427 0.9613; 0.5071 0.9201 0.2315; 0.5104 0.7521 0.4836; 0.5101 0.9119 0.7150; 0.8394 0.2493 0.9628; 0.6751 0.1586 0.2411; 0.6754 0.9958 0.4759; 0.8350 0.2472 0.4812; 0.6764 0.1607 0.7061; 0.8400 0.4165 0.7199; 0.6761 0.5052 0.9655; 0.8375 0.7495 0.9628; 0.8440 0.9174 0.2384; 0.6777 0.5006 0.4775; 0.8380 0.7532 0.4808; 0.6807 0.6709 0.7173; 0.8411 0.9162 0.7077", "Er": "0.1486 0.7517 0.9734; 0.3306 0.9991 0.9769; 0.5097 0.2500 0.9840; 0.3335 0.9998 0.4712; 0.3184 0.1764 0.7202; 0.5130 0.4173 0.7209; 0.3332 0.6673 0.2229; 0.3234 0.4853 0.4682; 0.3294 0.6701 0.7217; 0.6797 0.9919 0.9718; 0.8415 0.4106 0.2227; 0.6748 0.6722 0.2238", "N": "0.9961 0.0051 0.2287; 0.1484 0.2518 0.2205; 0.9964 0.1643 0.4736; 0.1376 0.4083 0.4675; 0.9962 0.0066 0.7159; 0.1339 0.2610 0.7246; 0.9931 0.1668 0.9707; 0.1544 0.4178 0.9757; 0.0172 0.5154 0.2220; 0.1486 0.7623 0.2355; 0.9968 0.6631 0.4791; 0.1442 0.9152 0.4697; 0.9982 0.5041 0.7208; 0.1407 0.7609 0.7098; 0.9754 0.6545 0.9661; 0.1440 0.9294 0.9753; 0.3344 0.0036 0.2248; 0.5071 0.2426 0.2385; 0.3234 0.1930 0.4575; 0.5238 0.4099 0.4624; 0.3286 0.9829 0.7200; 0.5186 0.2356 0.7086; 0.3100 0.1850 0.9878; 0.5096 0.4323 0.9799; 0.3322 0.4726 0.2097; 0.5025 0.7684 0.2291; 0.3310 0.6803 0.4742; 0.5207 0.9107 0.4803; 0.3129 0.4824 0.7341; 0.5221 0.7524 0.7135; 0.3496 0.6563 0.9721; 0.5033 0.8955 0.9644; 0.6731 0.9959 0.2379; 0.8337 0.2306 0.2325; 0.6723 0.1604 0.4728; 0.8360 0.4159 0.4848; 0.6763 0.9974 0.7087; 0.8320 0.2495 0.7098; 0.6919 0.1701 0.9714; 0.8380 0.4120 0.9572; 0.6577 0.4925 0.2185; 0.8553 0.7624 0.2340; 0.6740 0.6648 0.4830; 0.8383 0.9174 0.4760; 0.6930 0.5123 0.7235; 0.8370 0.7553 0.7083; 0.6755 0.6696 0.9584; 0.8586 0.9032 0.9684"}}, "run_times": ["one route's r²SCAN+rVV10 relaxations and elastic bands in our DFT code, with starts and steps from PET-MAD (96 atoms): 861 s on 4 vCPUs (AMD EPYC).", "a search for paths with PET-MAD, and its r²SCAN+rVV10 saddles in our DFT code (96 atoms): 2,617 s on 8 vCPUs (AMD EPYC).", "a search for paths with PET-MAD, and its r²SCAN+rVV10 saddles in our DFT code (96 atoms): 6,181 s on 16 vCPUs (AMD EPYC).", "r²SCAN+rVV10 single points in our DFT code, with a search for lower electronic states and Bader charges (96 atoms): 498 s on 8 vCPUs (AMD EPYC).", "the phases, bands and saddle relaxed again in r²SCAN, in our DFT code, with steps from PET-MAD (96 atoms): 645 s on 4 vCPUs (AMD EPYC).", "r²SCAN single points in our DFT code, with a search for lower electronic states (96 atoms): 212 s on 8 vCPUs (AMD EPYC).", "the phases, bands and saddle relaxed again in PBEsol, in our DFT code, with steps from PET-MAD (96 atoms): 501 s on 4 vCPUs (AMD EPYC).", "PBEsol single points in our DFT code, with a search for lower electronic states (96 atoms): 142 s on 8 vCPUs (AMD EPYC).", "the phases, bands and saddle relaxed again in LDA, in our DFT code, with steps from PET-MAD (96 atoms): 423 s on 4 vCPUs (AMD EPYC).", "LDA single points in our DFT code, with a search for lower electronic states (96 atoms): 99 s on 8 vCPUs (AMD EPYC).", "HSE06 single points in our DFT code, with a search for lower electronic states (96 atoms): 36 s on one H200.", "r²SCAN+rVV10 single points in our DFT code, with a search for lower electronic states and Berry phases (96 atoms): 262 s on 8 vCPUs (AMD EPYC).", "r²SCAN single points in our DFT code, with a search for lower electronic states and Berry phases (96 atoms): 232 s on 8 vCPUs (AMD EPYC).", "PBEsol single points in our DFT code, with a search for lower electronic states and Berry phases (96 atoms): 196 s on 8 vCPUs (AMD EPYC).", "LDA single points in our DFT code, with a search for lower electronic states and Berry phases (96 atoms): 134 s on 8 vCPUs (AMD EPYC)."]}